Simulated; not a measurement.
{"formula": "Ba2CaCuGa2F14", "space_group": "C2/c", "property": "Bader charges", "method": {"name": "r²SCAN+U (U = 3 eV on Cu), with Bader's analysis of the density", "program": "our DFT code", "known_error": "In our tests on over 100 crystals, our DFT code's and VASP's mean charges of an element differed by 0.01 e in the median, and by about 0.3 e at most, in perchlorates, where our DFT code's match a calculation with all the electrons."}, "notes": ["A Bader charge is not an oxidation state: in a salt it's usually smaller, and in an alloy it also counts how the atoms share the space.", "Our own script averages the atoms' charges, and gives any maximum of the density on a bond between two like atoms of a non-metal or metalloid to those atoms.", "The remaining notes are on the crystal's structure and ground state.", "In our tests on five chlorides and bromides, the gap in r²SCAN with a U was up to 1.5 eV too narrow. We have tested no fluoride, whose gap may be several eV too narrow.", "r²SCAN+U can choose the wrong magnetic order, or give one to a crystal that really has none."], "caution": "The crystal's structure or ground state is in some doubt; see the notes after the results.", "values": {"mean_charges_e": {"Ba": 1.77, "Ca": 1.71, "Cu": 1.46, "Ga": 2.19, "F": -0.79}, "mean_basin_volumes_Å3": {"Ba": 23.4, "Ca": 11.3, "Cu": 9.1, "Ga": 6.4, "F": 13.5}}, "structure": {"cell": {"a": 13.742, "b": 5.324, "c": 14.681, "beta": 91.78}, "sites": [["Ba", "8f", 0.1911, 0.4388, 0.12], ["Ca", "4e", 0, 0.9218, 0.25], ["Cu", "4a", 0, 0, 0], ["Ga", "8f", 0.1198, 0.4795, 0.376], ["F", "8f", 0.0078, 0.4323, 0.6555], ["F", "8f", 0.0554, 0.0606, 0.116], ["F", "8f", 0.0844, 0.2979, 0.4813], ["F", "8f", 0.1229, 0.2058, 0.2952], ["F", "8f", 0.1316, 0.2286, 0.9526], ["F", "8f", 0.1586, 0.3025, 0.7779], ["F", "8f", 0.2495, 0.0768, 0.5916]], "relaxed_in": "r²SCAN+U (U = 3 eV on Cu)", "starting_structure": "a calculated one from the Materials Project"}, "ground_state": {"method": "r²SCAN+U", "program": "our DFT code", "energy_above_hull_meV_per_atom": 0, "magnetic_order": "ferromagnetic", "kind_of_order_is_decided_in_this_method": false}, "notes_on_the_results": {"notes": ["The remaining notes are on the crystal's structure and ground state.", "The magnetic order is undecided, since the lowest states are too close to rank with confidence."]}, "run_times": {"this_property": ["Our DFT code, r²SCAN+U single point with Bader charges (40 atoms, 80 k-points, spin-polarised): 2.5 min on 16 vCPUs (Intel Xeon)."]}}